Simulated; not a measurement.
{"formula": "Zr5PdZn4", "space_group": "P4/mmm", "property": "plasma frequency and Fermi velocity", "method": {"name": "r²SCAN", "program": "The DFT code and BoltzTraP2 26.3.1", "known_error": "In our tests on 28 metals, its plasma frequencies missed the measured ones by 13% in the median and were mostly too high, most of all in the magnets Fe and FeSn, at 1.7 and 2.6 times the measured."}, "notes": ["BoltzTraP2 interpolated the bands from 1890 irreducible k-points. The sums over the Fermi surface are at 300 K, without spin–orbit coupling. The plasma frequency is Drude's, unscreened. All electrons are taken to have one mean free path λ, which isn't calculated. Correlations that make electrons heavier are left out.", "These are the figures of the magnetic order that is given, and can change much with that order."], "caution": "The crystal's structure or ground state is in some doubt; see the notes after the results.", "structure": {"cell": {"a": 3.325, "c": 16.648}, "sites": [["Zr", "1a", 0, 0, 0], ["Zr", "2g", 0, 0, 0.1994], ["Zr", "2g", 0, 0, 0.3992], ["Pd", "1d", 0.5, 0.5, 0.5], ["Zn", "2h", 0.5, 0.5, 0.0997], ["Zn", "2h", 0.5, 0.5, 0.2989]], "relaxed_in": "r²SCAN", "starting_structure": "a calculated one from the Alexandria database"}, "values": {"plasma_frequency_eV": 2.49, "rms_fermi_velocity_1e5_m_per_s": 3.19, "resistivity_times_mean_free_path_1e-16_ohm_m2": 28.0, "lowest_plasma_frequency_eV": 1.63, "highest_plasma_frequency_eV": 2.82, "resistivity_times_mean_free_path_along_best_axis_1e-16_ohm_m2": 22.6, "resistivity_times_mean_free_path_along_worst_axis_1e-16_ohm_m2": 54.7, "spin_polarisation_of_current_percent": 6}, "ground_state": {"method": "r²SCAN", "program": "dft", "energy_above_hull_meV_per_atom": 27, "magnetic_order": "ferromagnetic", "kind_of_order_is_decided_in_this_method": false}, "notes_on_the_results": {"notes": ["The plasma frequency is 2.82 eV in the ab plane and 1.63 along c, with a root mean square of 2.49.", "The resistivity times λ is 22.6 × 10⁻¹⁶ Ω m² in the ab plane and 54.7 along c, with a harmonic mean of 28.0.", "The mean plasma frequency is 1.81 eV for the majority spin and 1.70 eV for the minority spin, which add in squares. In these sums the two spins have 0.22 and 0.20 states per eV and atom, with root-mean-square velocities of 3.22 and 3.16 × 10⁵ m/s. With one relaxation time, the current's spin polarisation is 6%, in favour of the majority spin.", "The remaining notes are on the crystal's structure and ground state.", "The magnetic order is undecided, since the lowest states are too close to rank with confidence. DFT often gives a metal weak moments that the real one lacks, so this one's may not be real."]}, "run_times": {"this_property": ["r²SCAN single point with band energies, 11 runs (10 atoms, 484 k-points, spin-polarised): from 17 s (bands at 56 k-points) to 41 s (bands at 630 k-points) on 16 vCPUs (AMD EPYC), summing to 5.4 min.", "BoltzTraP2, band interpolation and Boltzmann transport, 5 runs (10 atoms, 15 bands): from 3 s (56 irreducible k-points) to 30 s (1,890 irreducible k-points) on 4 vCPUs (AMD EPYC), summing to 50 s.", "Together these used 89 vCPU-minutes."]}}